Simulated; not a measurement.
{"formula": "Sc2Pt2In3Ga", "space_group": "Cm", "property": "Bader charges", "method": {"name": "r²SCAN, with Bader's analysis of the density", "program": "our DFT code", "known_error": "In our tests on over 100 crystals, our DFT code's and VASP's mean charges of an element differed by 0.01 e in the median, and by about 0.3 e at most, in perchlorates, where our DFT code's match a calculation with all the electrons."}, "notes": ["Sites are numbered by element in the order of the structure's list, and are given only where an element's atoms differ by 0.05 e or more.", "A Bader charge is not an oxidation state: in a salt it's usually smaller, and in an alloy it also counts how the atoms share the space.", "Our own script averages the atoms' charges, and gives any maximum of the density on a bond between two like atoms of a non-metal or metalloid to those atoms.", "Electrons between the atoms, as in an electride, count as an atom's unless the density has a maximum there.", "The values leave out spin–orbit coupling."], "values": {"mean_charges_e": {"Sc": 1.59, "Pt": -1.76, "In": 0.07, "Ga": 0.11}, "charges_of_unlike_sites_e": {"In1": 0.07, "In2": 0.01, "In3": 0.14}, "mean_basin_volumes_Å3": {"Sc": 12.4, "Pt": 26.0, "In": 21.5, "Ga": 16.1}}, "structure": {"cell": {"a": 10.085, "b": 4.3, "c": 7.265, "beta": 91.18}, "sites": [["Sc", "2a", 0, 0, 0], ["Sc", "2a", 0.1563, 0, 0.5378], ["Pt", "2a", 0.2773, 0, 0.9842], ["Pt", "2a", 0.8606, 0, 0.5176], ["In", "2a", 0.4342, 0, 0.2987], ["In", "2a", 0.4556, 0, 0.71], ["In", "2a", 0.708, 0, 0.2053], ["Ga", "2a", 0.7201, 0, 0.8059]], "relaxed_in": "r²SCAN", "starting_structure": "a calculated one from the Open Quantum Materials Database"}, "ground_state": {"method": "r²SCAN", "program": "our DFT code", "energy_above_hull_meV_per_atom": 42, "magnetic_order": "none"}, "run_times": {"this_property": ["Our DFT code, r²SCAN single point with Bader charges (8 atoms, 576 k-points): 20 s on 16 vCPUs (AMD EPYC)."]}}